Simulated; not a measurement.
{"formula": "C3H7O2N", "space_group": "P-1", "property": "orbital make-up of the electronic states", "method": {"name": "r²SCAN+rVV10, with Löwdin's projections of the states", "program": "our DFT code", "known_error": "In our tests on 61 crystals, our DFT code and VASP agreed within 0.05 eV on a centre and 1 point on a share nine times in ten, but another choice of orbitals often changes a share by 10 to 60% of itself, and typically moves a centre by 0.1 eV, or by 0.3 for an early metal's d and 0.7 for a metal's p."}, "notes": ["Our DFT code projects the states on free atoms' orbitals, made orthogonal by Löwdin's method, and our own script averages over energy, so counts and shares are approximate.", "A shell's centre is the mean energy of the middle 80% of its filled states, over all its element's atoms, and its marks are the means around their 10% and 90% points. Its count includes its share of the bonds, so a formally empty shell has one too.", "What a shell has below the lowest energy that is counted, as in the 2s bands of N, O and F, is left out, so its count can be short.", "Energies are from the valence-band top, and states are counted down to −12 eV. A shell may have gaps between its marks, so its centre is a mean and needn't be a level. Weight in a distant band can pull a mark far out, and the centre too.", "The shares of the highest filled and the lowest empty state are means over any states that are degenerate with them. Those within 0.3 eV can differ, since a flatter band nearby can outweigh that state.", "The rest of the states lies in shells that aren't named, such as most elements' outer s, or in no orbital, as between the atoms.", "The remaining notes are on the crystal's structure and ground state.", "In a crystal of molecules, the gap in r²SCAN+rVV10 was typically 35 to 45% narrower than by G₀W₀ in our tests."], "values": {"filled_shells": {"C 2p": {"electrons_per_atom": 2.6, "centre_eV": -4.16, "lower_mark_eV": -7.8, "upper_mark_eV": -2.0}, "H 1s": {"electrons_per_atom": 0.7, "centre_eV": -4.74, "lower_mark_eV": -9.3, "upper_mark_eV": -1.7}, "O 2p": {"electrons_per_atom": 4.6, "centre_eV": -2.94, "lower_mark_eV": -7.6, "upper_mark_eV": -0.4}, "N 2p": {"electrons_per_atom": 4.2, "centre_eV": -4.31, "lower_mark_eV": -8.5, "upper_mark_eV": -0.1}}, "shares_within_0.3_eV_of_the_valence_band_top_percent": {"N 2p": 56, "O 2p": 34, "H 1s": 4, "C 2p": 4, "the rest": 2}, "shares_within_0.3_eV_of_the_conduction_band_bottom_percent": {"C 2p": 39, "O 2p": 18, "H 1s": 14, "N 2p": 9, "the rest": 20}, "shares_of_the_highest_filled_state_percent": {"N 2p": 43, "O 2p": 43, "H 1s": 7, "C 2p": 6, "the rest": 1}, "shares_of_the_lowest_empty_state_percent": {"C 2p": 38, "O 2p": 17, "H 1s": 16, "N 2p": 8, "the rest": 21}}, "structure": {"cell": {"a": 4.925, "b": 7.042, "c": 7.027, "alpha": 79.57, "beta": 72.49, "gamma": 77.51}, "sites": [["C", "2i", 0.0402, 0.2712, 0.3417], ["C", "2i", 0.0755, 0.2159, 0.8589], ["C", "2i", 0.173, 0.4075, 0.7622], ["H", "2i", -0.082, 0.2315, 0.0049], ["H", "2i", -0.0228, 0.1606, 0.7647], ["H", "2i", 0.2655, 0.0134, 0.4296], ["H", "2i", 0.2744, 0.4622, 0.855], ["H", "2i", 0.2613, 0.1073, 0.8823], ["H", "2i", 0.3252, 0.3965, 0.6138], ["H", "2i", 0.4692, 0.2007, 0.3275], ["O", "2i", 0.0837, 0.4525, 0.2583], ["O", "2i", 0.2023, 0.7754, 0.5977], ["N", "2i", 0.2857, 0.1473, 0.3481]], "relaxed_in": "r²SCAN+rVV10", "starting_structure": "a measured one from the Crystallography Open Database"}, "ground_state": {"method": "r²SCAN+rVV10", "program": "our DFT code", "energy_above_hull_meV_per_atom": 107, "magnetic_order": "none"}, "notes_on_the_results": {"notes": ["The remaining notes are on the crystal's structure and ground state.", "Its volume ends 13% smaller and its cell's c ends 9% shorter than in the measured structure from which it began. The calculation leaves out thermal and zero-point expansion.", "Another structure of this formula, a measured one (COD 4501605) in space group Pna2_1, made of separate C₃H₇O₂N molecules whose atoms are bonded differently, lies 32 meV per atom below the crystal."]}, "run_times": {"this_property": ["Our DFT code, r²SCAN+rVV10 single point with density of states (26 atoms, 96 k-points, 864-point k-mesh for the density of states): 26 s on 16 vCPUs (AMD EPYC)."]}}